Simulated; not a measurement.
{"formula": "BaAg2MnBr8", "space_group": "P-1", "property": "relaxed structure and formation energy", "method": {"name": "r²SCAN+U+rVV10 (U = 1.7 eV on Mn)", "program": "dft", "known_error": "On oxides and halides with a U in our tests, it missed measured formation enthalpies by 0.03 eV per atom and volumes by 2% on average. Its competing phases and elements may have used any of our builds. Put on one zero, their energies agreed within 0.13 meV per atom in nine of ten, but about one magnetic run in fifty ended in another state."}, "notes": ["A learned potential took the relaxation's first steps, and DFT finished it. No distortion of lower symmetry was looked for, except any that an order of spins or orbitals brings, so the crystal may be unstable against one.", "The hull is built from a list of measured and predicted phases of these elements, in the same method. Most of those were relaxed by a learned potential and then loosely by DFT, which in a few left the potential's cell as it was.", "The energies of the metals with a U, and of O₂, F₂ and Cl₂, each have a shift that is fitted to measured formation enthalpies.", "A label such as Br1 counts that element's sites, in the structure's order.", "Our list of phases has no other structure of this formula, so none was compared.", "Its gap is called direct or indirect in the zone of the magnetic cell, which is twice as large as the crystal's primitive cell and folds its bands.", "In our tests on five chlorides and bromides, the gap in r²SCAN with a U was up to 1.5 eV too narrow.", "r²SCAN+U+rVV10 can choose the wrong magnetic order, or give one to a crystal that really has none."], "caution": "Some of these results are doubtful; see the notes after them.", "values": {"formation_energy_eV_per_atom": -1.046, "energy_above_hull_meV_per_atom": 63, "band_gap_eV": 0.26, "gap_is_direct": false, "least_direct_gap_eV": 0.3, "density_g_per_cm3": 4.85, "volume_Å3_per_atom": 29.9, "magnetic_order": "antiferromagnetic", "kind_of_order_is_decided_in_this_method": true, "net_moment_μB_per_formula_unit": 0.0, "dimensions_of_bonding": 2, "is_polar": false, "nearest_neighbours_Å": {"Ag–Br": 2.6, "Mn–Br": 2.65, "Ba–Br": 3.21}, "neighbours": {"Ag": "5 Br (4 at 2.60 to 2.63 and 1 at 3.08 Å) [AgBr₅ square pyramid; 1 more Br at 3.69 Å]", "Ba": "6 Br (2 at 3.21, 2 at 3.23 and 2 at 3.25 Å) [BaBr₆ octahedron, angles 73 to 107°; 2 more Br at 4.18 Å]", "Mn": "6 Br (2 at 2.65, 2 at 2.69 and 2 at 2.73 Å) [MnBr₆ octahedron, angles 84 to 96°]", "Br1": "2 Ag at 2.61 and 3.08 Å and 1 Mn at 2.65 Å", "Br2 and Br3": "1 Ag at 2.61 to 2.63 Å, 1 Mn at 2.69 to 2.73 Å (Ag–Br–Mn 93 to 97°) and 1 Ba at 3.23 to 3.25 Å", "Br4": "1 Ag at 2.60 Å and 1 Ba at 3.21 Å"}, "shortest_distances_of_other_pairs_Å": {"Ag–Mn": 3.86}, "lowest_mixture_of_other_formulas": [{"formula": "Ag3Br4", "space_group": "C2/m", "share_of_atoms": 0.389, "formation_energy_eV_per_atom": -0.397, "structure_is_by_analogy": true}, {"formula": "BaBr2", "space_group": "Pnma", "share_of_atoms": 0.25, "formation_energy_eV_per_atom": -2.556, "structure_is_from": "the Materials Project"}, {"formula": "MnBr2", "space_group": "P-3m1", "share_of_atoms": 0.25, "formation_energy_eV_per_atom": -1.26}, {"formula": "Br2", "share_of_atoms": 0.111}], "energy_above_that_mixture_meV_per_atom": 63}, "structure": {"cell": {"a": 6.278, "b": 6.798, "c": 8.986, "alpha": 90.13, "beta": 96.72, "gamma": 109.45}, "sites": [["Ag", "2i", -0.0312, 0.5034, 0.2757], ["Ba", "1a", 0, 0, 0], ["Mn", "1b", 0, 0, 0.5], ["Br", "2i", 0.2607, 0.7681, 0.4754], ["Br", "2i", 0.2337, 0.2737, 0.3062], ["Br", "2i", 0.2698, 0.2458, 0.7312], ["Br", "2i", 0.2945, 0.7011, 0.9599]], "relaxed_in": "r²SCAN+U+rVV10 (U = 1.7 eV on Mn)", "before_relaxation": {"source": "a calculated one from the Alexandria database", "space_group": "P-1", "cell": {"a": 6.609, "b": 7.093, "c": 8.879, "alpha": 92.5, "beta": 93.1, "gamma": 110.39}, "sites": [["Ag", "2i", 0.0413, 0.5137, 0.2279], ["Ba", "1a", 0, 0, 0], ["Mn", "1b", 0, 0, 0.5], ["Br", "2i", 0.2067, 0.7744, 0.4695], ["Br", "2i", 0.2357, 0.2337, 0.3246], ["Br", "2i", 0.2618, 0.1888, 0.7091], ["Br", "2i", 0.2785, 0.6976, 0.982]]}}, "notes_on_the_results": {"notes": ["The crystal's relaxation moved far from the starting structure.", "Through its 5 Br, Ag shares edges with 1 Ag, 1 Ba and 2 Mn, and a corner with 1 Ba. Through its 6 Br, Ba shares edges with 2 Ag and 2 Mn, and corners with 2 Ag. Through its 6 Br, Mn shares edges with 4 Ag and 2 Ba.", "The strongest bonds, judged by their lengths, form layers, and the shortest contact between those is Br–Br at 3.54 Å.", "The formation energy is relative to fcc Ag, bcc Ba, Mn's fitted energy and solid Br₂.", "Occupations of the d shells' natural orbitals, out of 1 for each spin, with U = 1.7 eV on Mn: Mn, majority 1.00 × 4, 0.99 and minority 0.11, 0.10, 0.02 × 3.", "The electrons with a U may settle in several states, and this is the lowest that a search found in this cell."]}, "run_times": {"relaxation_and_ground_state": ["The learned potential PET-OMat, first guess at the structure, which DFT may not use (12 atoms): 9 s on 4 vCPUs (AMD EPYC).", "r²SCAN+U+rVV10 single point, 34 runs (spin-polarised): from 8 s (24 atoms, 30 k-points, light settings) to 67 s (24 atoms, 32 k-points, light settings) on 16 vCPUs, summing to 13 min.", "r²SCAN+U+rVV10 search for the lowest filling of the orbitals, 2 runs (spin-polarised, light settings): 46 s (12 atoms, 8 k-points) and 60 s (24 atoms, 4 k-points) on 4 vCPUs (Intel Xeon).", "r²SCAN+U+rVV10 relaxation, 8 runs (spin-polarised): from 23 s (24 atoms, 30 k-points, 7 steps) to 3.3 min (24 atoms, 144 k-points, 2 steps) on 16 vCPUs, summing to 9.3 min.", "r²SCAN+U+rVV10 single point with band energies, 3 runs (24 atoms, 144 k-points, spin-polarised): from 81 s (bands at 30 k-points) to 2.9 min (bands at 114 k-points) on 16 vCPUs (Intel Xeon), summing to 6.6 min.", "Together these used 7.9 vCPU-hours."]}}